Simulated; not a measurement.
{"material": "amorphous Al₆₉Si₂₃La₈ oxide", "family": "amorphous high-κ oxides", "design": {"base": "Al", "second": "La", "second_percent": 8, "third": "Si", "third_percent": 23, "fourth": null, "fourth_percent": 0, "nitrogen": 0}, "nominal_atomic_percent": {"Al": 26.39, "La": 3.06, "O": 61.76, "Si": 8.8}, "method": "One cell of this glass, which learned potentials quenched from the melt and DFT then relaxed. One cell's values scatter about the glass's. Springs kept the hot anions from pairing. So fast a quench leaves more disorder than a real glass has, and the composition may really crystallise or unmix. VASP then calculated the cells in r²SCAN+rVV10 at one k-point, without spin. A cell counts as relaxed if no force is over 0.15 eV/Å. A learned potential proposes how the ions follow a strain or a field, and directions in which it slides are pinned. That can leave one cell's modulus a fifth too high. The moduli are Voigt's averages, an upper bound. Neighbours are counted within 1.32 times the cation's usual distance to its three nearest anions, and their means are over the cations. The mean bond length averages each kind of bond's median. The formation energy is from the elements' crystals and molecules, whose runs had their own cutoff and k-meshes, with no correction. The electrons' responses are plain r²SCAN's. The spectrum is of independent electrons on a finer mesh, with the empty bands raised by HSE06's shift. Tauc's line is fitted where α is 30,000 to 200,000 per cm, and no gap is given where it ends well below the cells' lowest transitions. The index is at 633 nm, from ε∞ in a finite field, with that spectrum's dispersion.", "check_against_measurements": {"summary": "Against measurements on dense films and bulk glasses of oxides and oxynitrides, this method's mean error, and its root-mean-square error in a change, were: density 1% low and 5% (45 cases); Young's modulus 18% low and 21% (29 cases); index 1% high and 3% (34 cases); dielectric constant κ 3% low and 37% (76 cases); Tauc gap 13% low and 23% (31 cases, and 1 with no value). Over amorphous materials of all sorts, they were 1% high and 2% for 50 bond lengths, and 1% high and 13% for 53 coordination numbers. No formation energy or thermal conductivity was compared.", "properties": {"density": {"bar": "met", "least_change_taken_as_resolved": "12%"}, "Young's modulus": {"bar": "missed, with an error in a change of 21% (23% among films), against a bar of 11% and 64% for predicting no change", "least_change_taken_as_resolved": "26%"}, "refractive index": {"bar": "missed, with an error in a change of 4.1% among films, against a bar of 3.5% and 19% for predicting no change", "least_change_taken_as_resolved": "7%"}, "dielectric constant κ": {"bar": "missed, with an error in a change of 37% (45% among films), against a bar of 15% and 90% for predicting no change", "least_change_taken_as_resolved": "57%"}, "Tauc gap": {"bar": "missed, with an error in a change of 23%, against a bar of 9% and 39% for predicting no change", "least_change_taken_as_resolved": "26%"}, "mean bond length": {"bar": "missed, with an error in a change of 2.7% among films, against a bar of 2% and 22% for predicting no change", "least_change_taken_as_resolved": "4%"}, "mean coordination number": {"bar": "missed, with an error in a change of 13% (15% among films), against a bar of 10% and 69% for predicting no change", "least_change_taken_as_resolved": "17%"}}}, "atoms_in_the_cell": {"Al": 27, "La": 3, "O": 63, "Si": 9}, "density_g_per_cm3": 3.194, "youngs_modulus_gpa": 111.399, "mean_coordination": 4.615, "mean_bond_length_angstrom": 1.855, "formation_energy_ev_per_atom": -3.179, "static_dielectric_constant": 8.744, "refractive_index": 1.65, "tauc_gap_ev": 6.212, "bulk_modulus_gpa": 79.398, "shear_modulus_gpa": 43.991, "electronic_dielectric_constant": 2.689, "hse06_gap_between_levels_at_gamma_ev": 5.288, "failures": [], "structure_from_the_learned_potential": {"cubic_cell_side_angstrom": 10.805, "positions_angstrom": {"Al": [[7.76, 10.598, 5.463], [5.24, 6.629, 8.015], [7.824, 5.256, 6.127], [2.408, 5.973, 9.433], [1.244, 1.348, 6.299], [4.702, 4.46, 6.305], [6.575, 2.546, 6.738], [6.331, 4.299, 9.431], [5.375, 2.214, 1.207], [1.898, 7.86, 3.636], [3.635, 2.971, 10.188], [0.327, 7.821, 8.422], [1.224, 8.132, 0.654], [5.084, 9.851, 8.774], [5.318, 0.147, 3.318], [5.172, 7.844, 2.596], [0.259, 7.229, 5.916], [10.706, 9.933, 4.131], [8.079, 9.885, 9.905], [6.316, 9.84, 1.062], [5.634, 8.862, 5.81], [2.927, 10.443, 4.97], [4.202, 6.57, 4.573], [3.074, 7.636, 6.726], [2.505, 5.887, 1.653], [8.759, 6.176, 3.01], [10.456, 1.209, 8.953]], "La": [[9.579, 2.423, 4.986], [2.015, 0.811, 2.188], [10.099, 5.304, 0.013]], "O": [[3.598, 7.042, 2.836], [2.535, 7.004, 5.079], [1.165, 0.741, 9.772], [1.378, 8.048, 7.051], [3.44, 6.926, 8.365], [6.265, 10.096, 10.097], [8.226, 8.409, 8.997], [6.22, 7.939, 1.093], [9.769, 7.684, 7.161], [9.966, 2.932, 9.214], [5.79, 3.213, 2.571], [5.479, 3.17, 10.509], [3.695, 4.599, 1.796], [4.671, 6.486, 6.296], [3.412, 9.96, 9.242], [0.25, 8.255, 4.537], [0.612, 6.244, 9.116], [2.435, 6.879, 0.152], [4.609, 4.87, 4.316], [3.515, 1.976, 8.778], [8.123, 5.957, 1.241], [9.099, 0.288, 9.397], [7.201, 2.802, 8.382], [10.493, 9.924, 2.358], [10.214, 7.953, 0.574], [9.258, 10.782, 4.641], [5.555, 7.764, 4.334], [3.824, 9.158, 5.942], [4.816, 2.565, 6.545], [8.958, 4.04, 6.912], [9.914, 4.85, 2.687], [10.636, 1.129, 7.211], [2.065, 9.746, 0.726], [1.091, 0.322, 4.842], [0.393, 5.52, 5.943], [0.936, 2.974, 5.728], [2.871, 0.77, 6.535], [5.864, 5.891, 2.274], [5.002, 9.559, 2.284], [8.185, 9.657, 0.913], [6.175, 10.33, 4.736], [7.342, 6.564, 7.248], [5.312, 0.34, 7.603], [2.73, 4.366, 9.838], [1.612, 4.615, 3.857], [0.275, 2.507, 2.916], [8.165, 4.724, 9.461], [2.917, 4.503, 6.321], [6.188, 0.751, 1.818], [1.18, 4.575, 1.31], [7.659, 1.467, 5.96], [6.017, 5.915, 10.255], [8.382, 5.786, 4.627], [0.952, 8.918, 9.58], [2.351, 9.518, 3.542], [5.303, 4.834, 8.083], [5.54, 8.424, 7.795], [7.567, 9.054, 6.362], [3.638, 1.88, 0.855], [6.526, 4.122, 5.919], [3.808, 0.789, 3.881], [1.211, 7.141, 2.214], [8.8, 7.928, 2.854]], "Si": [[0.551, 4.09, 2.721], [4.959, 4.553, 2.759], [8.687, 3.547, 8.452], [6.61, 6.375, 0.856], [4.097, 1.399, 7.445], [8.153, 7.96, 7.47], [1.554, 4.486, 5.516], [9.426, 8.855, 1.704], [1.981, 10.163, 9.924]]}}, "structure_relaxed_by_dft": {"cubic_cell_side_angstrom": 10.775, "positions_angstrom": {"Al": [[7.764, 10.675, 5.412], [5.207, 6.617, 7.999], [7.765, 5.263, 6.102], [2.404, 5.964, 9.395], [1.085, 1.289, 6.258], [4.615, 4.443, 6.307], [6.528, 2.572, 6.707], [6.323, 4.283, 9.403], [5.382, 2.216, 1.206], [1.898, 7.888, 3.616], [3.628, 2.955, 10.159], [0.298, 7.865, 8.397], [1.215, 8.068, 0.667], [5.057, 9.828, 8.745], [5.302, 0.175, 3.302], [5.198, 7.807, 2.643], [0.384, 7.234, 5.876], [10.62, 9.949, 4.101], [8.071, 9.896, 9.915], [6.305, 9.791, 1.072], [5.627, 8.928, 5.805], [2.908, 10.469, 4.942], [4.147, 6.553, 4.588], [3.086, 7.683, 6.738], [2.542, 5.881, 1.651], [8.752, 6.062, 2.954], [10.49, 1.186, 9.093]], "La": [[9.273, 2.805, 4.609], [1.998, 0.753, 2.139], [10.104, 5.225, 10.712]], "O": [[3.61, 7.013, 2.849], [2.476, 7.026, 5.085], [1.189, 0.775, 10.052], [1.405, 8.073, 7.07], [3.44, 6.951, 8.378], [6.245, 10.043, 10.071], [8.289, 8.478, 8.926], [6.215, 7.895, 1.113], [9.781, 7.694, 7.079], [9.992, 2.942, 9.127], [5.844, 3.214, 2.579], [5.483, 3.155, 10.477], [3.743, 4.599, 1.774], [4.569, 6.42, 6.308], [3.383, 9.938, 9.208], [0.262, 8.288, 4.518], [0.614, 6.273, 9.076], [2.436, 6.846, 0.149], [4.548, 4.845, 4.322], [3.495, 1.939, 8.772], [8.122, 5.862, 1.216], [9.06, 0.427, 9.631], [7.192, 2.771, 8.34], [10.48, 9.822, 2.322], [10.179, 7.841, 0.575], [9.204, 0.091, 4.511], [5.539, 7.737, 4.396], [3.812, 9.182, 5.931], [4.776, 2.571, 6.541], [8.903, 4.066, 6.859], [9.912, 4.728, 2.666], [0.013, 0.781, 7.447], [2.142, 9.614, 0.756], [1.086, 0.279, 4.794], [0.354, 5.514, 5.888], [0.656, 2.92, 5.714], [2.803, 0.846, 6.458], [5.897, 5.879, 2.326], [5.036, 9.516, 2.322], [8.155, 9.561, 0.94], [6.168, 10.356, 4.722], [7.349, 6.627, 7.149], [5.257, 0.324, 7.54], [2.735, 4.352, 9.772], [1.605, 4.489, 3.867], [0.272, 2.441, 2.803], [8.152, 4.702, 9.398], [2.815, 4.374, 6.321], [6.194, 0.751, 1.799], [1.237, 4.561, 1.283], [7.643, 1.591, 5.843], [6.014, 5.892, 10.238], [8.333, 5.441, 4.502], [0.896, 8.951, 9.588], [2.437, 9.507, 3.502], [5.283, 4.832, 8.079], [5.526, 8.406, 7.75], [7.577, 9.139, 6.343], [3.655, 1.883, 0.865], [6.446, 4.159, 5.925], [3.808, 0.842, 3.854], [1.223, 7.088, 2.233], [8.786, 7.811, 2.872]], "Si": [[0.616, 4.016, 2.66], [4.974, 4.539, 2.783], [8.679, 3.518, 8.383], [6.609, 6.336, 0.872], [4.029, 1.395, 7.402], [8.184, 8.013, 7.398], [1.442, 4.377, 5.527], [9.398, 8.752, 1.707], [1.986, 10.132, 9.964]]}}, "run_times": ["melt and quench on the learned potential PET-MAD-S 1.6 (with VASP's single points, to correct its pressure), 6 runs (102 atoms): 4,960 to 9,376 s each on 4 vCPUs (AMD EPYC).", "r²SCAN+rVV10 relaxation in VASP, 6 runs (102 atoms): 404 to 854 s each on 16 vCPUs (AMD EPYC).", "r²SCAN response to a field in VASP, 4 runs (102 atoms): 958 to 2,828 s each on 16 vCPUs (AMD EPYC, Intel Xeon).", "r²SCAN+rVV10 force constants in VASP, 4 runs (102 atoms): 523 to 2,156 s each on 16 vCPUs (AMD EPYC, Intel Xeon).", "r²SCAN+rVV10 elastic constants in VASP, 6 runs (102 atoms): 839 to 1,062 s each on 16 vCPUs (AMD EPYC, Intel Xeon).", "HSE06 levels in VASP, 4 runs (102 atoms): 109 to 216 s each on 16 vCPUs (AMD EPYC, Intel Xeon).", "r²SCAN optical spectrum in VASP, 4 runs (102 atoms): 351 to 837 s each on 16 vCPUs (AMD EPYC, Intel Xeon).", "r²SCAN response to a field in VASP (again, by damped steps, as the Born charges had missed their sum rule) (102 atoms): 1,314 s on 16 vCPUs (AMD EPYC)."]}